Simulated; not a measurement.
{"material": "amorphous SiO₂/largely crystalline HfO₂ with an oxide layer of 75% Y and 25% P", "family": "dipole layers between amorphous silica and largely crystalline hafnia", "design": {"dopant": "P", "codopant": "Y", "share": 75}, "added_cations_1e14_per_cm2": {"P": 1.81, "Y": 5.44}, "method": "Learned potentials made this structure. NEP89 quenched the two films, and PET-MAD relaxed them, and then, with every mass set to 25 u, melted the middle of the stack at 5000 K, held it at 3200 K for 4.5 ps, cooled it to 1400 K in 9 ps and then to 100 K, and relaxed it. r²SCAN at 500 eV (PAW, Γ point, dipole correction) then relaxed it for up to 12 steps, towards 0.12 eV/Å. Atoms tagged 0 stayed where the potentials put them, and those tagged 2 moved as one body. The undoped stacks' and crystalline oxides' values were calculated beforehand in the DFT code, with the same PAW files. A threshold shift is the vacuum step of a blank, which is the same stack with a layer of HfO₂, less this stack's. In trials with P alone, no chain of bonds joined the silica to the hafnia in 3 of 16 cells. The shift of such a cell is that of two separate faces with the oxide between them, and not of a bonded gate stack.", "check_against_measurements": "This method missed its check: for six elements, differences between mean shifts were 0.32 V off, where 0.25 was allowed and predicting no change gives 0.44. That supports a large change's direction, and not its size. The other quantities are unchecked. No measured shift was compared for P. Measured with Y alone, in other stacks: −0.14 V for 0.1 nm of its oxide, and −0.22 V for 0.7 nm (Zheng et al., IEEE Transactions on Electron Devices, 2022).", "limits": "There is no silicon channel, gate metal or fixed charge, and the layer was put at the interface by hand. The potentials have no explicit long-range electrostatics. PET-MAD's energies favour large dipoles more than r²SCAN's do, so it probably exaggerates differences between layers. The slab's free faces can set its gap. The melt's height is fixed by an assumed volume for each oxide, which the added thickness mostly repeats.", "note": "This is one small glass. Its step scatters from glass to glass by 0.6 to 1.2 V, depending on the layer, so only the mean of many is a prediction. A state's shares are as the DFT code divides it among the atoms, and another division would give other shares.", "zero_of_the_shifts": "The blank only adds HfO₂ to HfO₂, which should shift nothing, yet its vacuum step lies 0.26 ± 0.05 V from that of the stack with no layer, for an unknown cause. So the zero of these shifts is unsure by about that much, and those from the blank were mostly more negative than the measured ones.", "threshold_shift_of_all_cells_V": {"mean": -0.339, "standard_error": 0.076, "cells": 128, "mean_from_the_stack_with_no_layer": -0.074}, "r2SCAN": {"vacuum_step_hafnia_less_silica_eV": -1.207, "slab_gap_eV": 4.33, "highest_filled_state_shares": {"O": 0.95, "Si": 0.0, "Hf": 0.05, "Y": 0.01, "P": 0.0}, "lowest_empty_state_shares": {"O": 0.4, "Si": 0.0, "Hf": 0.59, "Y": 0.01, "P": 0.0}, "threshold_shift_V": -0.083, "largest_force_left_eV_per_angstrom": 0.092, "dopants": {"P": {"effective_coordination_number": 3.96, "oxygen_bond_angstrom": 1.539, "share_of_its_oxygens_on_Si": 0.12, "share_of_its_oxygens_on_Hf": 0.12}, "Y": {"effective_coordination_number": 5.13, "oxygen_bond_angstrom": 2.285, "share_of_its_oxygens_on_Si": 0.38, "share_of_its_oxygens_on_Hf": 0.48}}, "Si_O_Si_bridges": 43, "oxygens_on_one_Si": 10, "O_O_bonds": 0}, "structure_from_the_learned_potentials": {"cell_angstrom": [10.5, 10.5, 29.0], "elements": "O O O Si O Si Si Si Si O O O Si O O Si O O Si O Si O O Si O Si O Si O Si O O O O O Si O O Si O Si O O O O O O Si O O O O O O O Si O Si Si Si Si O Si O O O O O Si O O O O Hf O Hf Hf O O O O O O O O O Hf Hf O O O Hf O Hf O O O O Hf O Hf O O O Hf O Hf Hf O O O O Hf Hf Hf O Hf Hf O Hf O O O Hf Hf Hf O O O Hf O Hf O O O O O O O O Hf O O O O Y O O P O O O Y Y Y O Y O O P Y O O O O O", "tags": "1010011110010111110000110000100011111101010100100001000111101011010101002212212212222111212111222221221121112122122111121111221212211121211112221111111111111111111111", "positions_angstrom": [[2.753, 5.415, 10.05], [8.64, 5.703, 7.311], [0.872, 8.204, 9.757], [5.654, 4.928, 6.501], [6.681, 10.021, 8.611], [5.986, 0.944, 8.94], [0.532, 3.91, 11.66], [3.071, 6.472, 11.262], [1.614, 4.827, 9.04], [6.353, 4.644, 7.948], [8.553, 8.902, 7.193], [0.275, 2.308, 11.86], [1.719, 0.686, 8.292], [7.832, 0.866, 12.412], [7.629, 6.161, 11.594], [10.317, 9.158, 10.503], [4.689, 0.594, 9.879], [0.555, 10.29, 11.442], [2.967, 1.622, 5.723], [2.766, 3.223, 5.412], [8.082, 9.222, 8.69], [2.188, 3.916, 7.781], [7.807, 7.846, 9.531], [1.209, 1.267, 11.092], [8.873, 7.211, 5.164], [7.969, 4.474, 8.158], [9.904, 9.843, 5.152], [2.728, 4.519, 6.366], [9.657, 4.66, 12.064], [0.227, 0.651, 5.693], [0.451, 7.987, 6.534], [4.494, 1.259, 5.23], [7.287, 3.515, 11.918], [9.325, 9.932, 9.475], [8.353, 4.49, 9.704], [2.426, 8.335, 9.164], [1.116, 1.515, 9.505], [6.639, 8.514, 11.888], [8.563, 2.838, 5.77], [2.782, 1.561, 11.411], [8.208, 5.837, 5.74], [6.922, 1.791, 9.98], [2.876, 1.287, 7.317], [5.274, 1.907, 12.081], [8.455, 3.114, 7.384], [5.592, 3.574, 5.636], [4.245, 5.938, 12.229], [9.53, 8.482, 5.98], [0.432, 0.506, 7.309], [6.58, 5.996, 5.693], [1.726, 0.815, 5.031], [2.481, 9.912, 8.915], [4.114, 5.325, 6.627], [0.811, 6.047, 8.32], [7.326, 1.817, 5.355], [7.783, 7.722, 11.157], [3.192, 7.824, 14.219], [4.217, 0.747, 11.439], [7.728, 7.184, 15.552], [1.43, 6.865, 7.068], [6.938, 1.934, 11.637], [1.761, 5.754, 5.917], [8.226, 4.683, 11.306], [0.628, 4.064, 10.032], [8.563, 4.352, 5.085], [6.305, 6.368, 15.263], [5.712, 1.647, 7.469], [4.0, 10.044, 12.45], [5.797, 2.002, 5.898], [9.312, 8.39, 11.575], [2.737, 7.598, 7.698], [9.898, 2.016, 5.389], [8.194, 3.122, 22.156], [9.668, 10.12, 23.54], [4.123, 5.96, 17.568], [9.669, 3.121, 23.54], [1.83, 8.37, 22.437], [4.318, 4.88, 20.024], [0.464, 4.869, 23.908], [2.943, 6.62, 22.152], [1.679, 1.094, 16.17], [5.664, 6.622, 21.959], [8.522, 1.372, 23.969], [3.271, 4.871, 23.967], [8.192, 6.624, 22.156], [9.687, 1.462, 19.734], [5.491, 3.111, 19.696], [5.417, 4.872, 16.6], [0.463, 8.371, 23.911], [6.464, 10.048, 18.354], [5.663, 10.121, 21.959], [5.259, 10.065, 19.941], [4.207, 3.3, 17.922], [0.43, 6.5, 19.827], [0.417, 3.12, 21.952], [5.712, 1.37, 23.916], [2.946, 3.121, 22.152], [8.523, 8.373, 23.969], [4.417, 3.12, 23.542], [0.703, 3.27, 15.235], [7.081, 1.372, 22.444], [3.27, 1.372, 23.966], [7.359, 8.418, 16.616], [2.42, 1.835, 14.013], [7.082, 4.872, 22.442], [9.382, 3.541, 18.028], [5.347, 6.64, 19.847], [0.508, 10.274, 19.77], [0.414, 10.12, 21.953], [6.871, 4.778, 20.329], [0.415, 6.621, 21.954], [8.524, 4.873, 23.968], [7.898, 8.407, 18.581], [7.079, 8.372, 22.446], [1.833, 4.869, 22.437], [4.321, 8.336, 19.724], [2.854, 4.728, 18.578], [2.907, 1.375, 17.889], [9.648, 4.83, 20.204], [4.414, 10.12, 23.543], [9.318, 9.744, 18.66], [1.595, 1.469, 20.389], [4.246, 0.464, 16.582], [8.194, 5.035, 18.793], [1.831, 1.371, 22.436], [9.668, 6.621, 23.54], [6.856, 8.345, 20.329], [5.712, 4.87, 23.913], [1.208, 5.879, 17.98], [4.415, 6.619, 23.543], [5.667, 3.12, 21.958], [6.106, 10.178, 16.313], [6.673, 6.487, 18.34], [4.283, 1.258, 19.505], [3.27, 8.371, 23.965], [1.166, 8.329, 20.274], [0.463, 1.372, 23.908], [1.912, 10.298, 18.423], [1.702, 4.884, 20.31], [7.488, 0.974, 16.181], [0.264, 3.099, 19.788], [2.942, 10.121, 22.153], [8.192, 10.122, 22.156], [5.711, 8.371, 23.918], [9.207, 6.91, 18.88], [9.207, 9.945, 13.451], [5.32, 9.368, 14.699], [6.688, 3.676, 17.995], [1.133, 1.841, 14.933], [0.006, 0.982, 14.362], [8.2, 8.059, 14.277], [3.408, 7.813, 10.34], [5.416, 7.628, 13.416], [0.177, 5.152, 16.164], [8.153, 1.548, 18.212], [1.667, 3.069, 18.25], [3.219, 10.12, 14.559], [1.839, 4.331, 12.451], [8.715, 6.08, 16.243], [1.737, 7.505, 13.765], [3.698, 3.638, 13.166], [4.516, 4.139, 15.073], [1.098, 6.421, 14.62], [6.795, 1.556, 20.153], [1.825, 7.039, 12.25], [1.008, 8.857, 13.864]]}, "structure_after_r2SCAN": {"cell_angstrom": [10.5, 10.5, 29.0], "elements": "O O O Si O Si Si Si Si O O O Si O O Si O O Si O Si O O Si O Si O Si O Si O O O O O Si O O Si O Si O O O O O O Si O O O O O O O Si O Si Si Si Si O Si O O O O O Si O O O O Hf O Hf Hf O O O O O O O O O Hf Hf O O O Hf O Hf O O O O Hf O Hf O O O Hf O Hf Hf O O O O Hf Hf Hf O Hf Hf O Hf O O O Hf Hf Hf O O O Hf O Hf O O O O O O O O Hf O O O O Y O O P O O O Y Y Y O Y O O P Y O O O O O", "tags": "1010011110010111110000110000100011111101010100100001000111101011010101002212212212222111212111222221221121112122122111121111221212211121211112221111111111111111111111", "positions_angstrom": [[2.772, 5.429, 10.001], [8.64, 5.703, 7.311], [0.883, 8.216, 9.712], [5.654, 4.928, 6.501], [6.681, 10.021, 8.611], [5.998, 0.948, 8.922], [0.543, 3.947, 11.641], [3.069, 6.496, 11.204], [1.613, 4.829, 9.027], [6.353, 4.644, 7.948], [8.553, 8.902, 7.193], [0.316, 2.343, 11.842], [1.719, 0.686, 8.292], [7.868, 0.923, 12.342], [7.652, 6.192, 11.599], [10.334, 9.176, 10.454], [4.697, 0.592, 9.839], [0.567, 10.322, 11.384], [2.967, 1.622, 5.723], [2.766, 3.223, 5.412], [8.082, 9.222, 8.69], [2.188, 3.916, 7.781], [7.829, 7.843, 9.522], [1.224, 1.301, 11.05], [8.873, 7.211, 5.164], [7.969, 4.474, 8.158], [9.904, 9.843, 5.152], [2.728, 4.519, 6.366], [9.656, 4.664, 12.062], [0.227, 0.651, 5.693], [0.451, 7.987, 6.534], [4.494, 1.259, 5.23], [7.248, 3.56, 11.89], [9.325, 9.955, 9.451], [8.358, 4.506, 9.701], [2.438, 8.353, 9.142], [1.105, 1.551, 9.47], [6.693, 8.58, 11.852], [8.563, 2.838, 5.77], [2.803, 1.578, 11.332], [8.208, 5.837, 5.74], [6.921, 1.83, 9.94], [2.876, 1.287, 7.317], [5.284, 1.9, 12.03], [8.455, 3.114, 7.384], [5.592, 3.574, 5.636], [4.262, 5.987, 12.153], [9.53, 8.482, 5.98], [0.432, 0.506, 7.309], [6.58, 5.996, 5.693], [1.726, 0.815, 5.031], [2.49, 9.932, 8.927], [4.114, 5.325, 6.627], [0.811, 6.047, 8.32], [7.326, 1.817, 5.355], [7.829, 7.746, 11.152], [3.2, 7.88, 14.163], [4.223, 0.75, 11.385], [7.865, 7.4, 15.377], [1.43, 6.865, 7.068], [6.944, 1.97, 11.59], [1.761, 5.754, 5.917], [8.228, 4.711, 11.302], [0.615, 4.088, 10.014], [8.563, 4.352, 5.085], [6.443, 6.618, 15.022], [5.712, 1.647, 7.469], [3.983, 10.038, 12.377], [5.797, 2.002, 5.898], [9.359, 8.399, 11.525], [2.737, 7.598, 7.698], [9.898, 2.016, 5.389], [8.345, 3.571, 21.796], [9.819, 10.57, 23.18], [4.26, 6.318, 17.165], [9.821, 3.57, 23.18], [1.982, 8.82, 22.077], [4.468, 5.319, 19.679], [0.615, 5.318, 23.548], [3.095, 7.07, 21.793], [1.711, 1.373, 16.064], [5.816, 7.072, 21.599], [8.674, 1.821, 23.609], [3.422, 5.32, 23.607], [8.343, 7.073, 21.797], [9.849, 1.889, 19.373], [5.66, 3.533, 19.39], [5.538, 5.124, 16.302], [0.614, 8.821, 23.551], [6.634, 10.495, 18.019], [5.814, 10.57, 21.599], [5.406, 10.474, 19.602], [4.355, 3.694, 17.632], [0.579, 6.936, 19.471], [0.568, 3.569, 21.592], [5.863, 1.82, 23.556], [3.097, 3.57, 21.792], [8.674, 8.822, 23.609], [4.568, 3.569, 23.183], [0.715, 3.416, 14.907], [7.232, 1.821, 22.084], [3.421, 1.821, 23.606], [7.497, 8.749, 16.308], [2.527, 1.943, 13.886], [7.233, 5.321, 22.083], [9.55, 3.945, 17.658], [5.496, 7.066, 19.523], [0.673, 10.687, 19.416], [0.566, 10.569, 21.594], [7.022, 5.223, 19.974], [0.566, 7.071, 21.594], [8.675, 5.323, 23.608], [8.052, 8.847, 18.254], [7.23, 8.822, 22.086], [1.984, 5.318, 22.077], [4.47, 8.762, 19.359], [3.002, 5.168, 18.233], [3.046, 1.789, 17.653], [9.795, 5.258, 19.812], [4.566, 10.57, 23.184], [9.486, 10.181, 18.286], [1.772, 1.938, 19.98], [4.368, 0.855, 16.328], [8.336, 5.486, 18.408], [1.983, 1.82, 22.076], [9.819, 7.071, 23.18], [6.995, 8.822, 19.99], [5.863, 5.319, 23.553], [1.33, 6.284, 17.655], [4.566, 7.069, 23.183], [5.818, 3.569, 21.598], [6.204, 10.527, 16.017], [6.809, 6.938, 18.044], [4.461, 1.698, 19.232], [3.421, 8.82, 23.605], [1.305, 8.76, 19.938], [0.614, 1.821, 23.548], [2.187, 10.632, 18.2], [1.854, 5.312, 19.965], [7.626, 1.274, 15.815], [0.408, 3.533, 19.422], [3.094, 10.57, 21.793], [8.343, 10.571, 21.796], [5.862, 8.82, 23.558], [9.34, 7.38, 18.614], [9.324, 10.048, 13.356], [5.311, 9.494, 14.597], [6.854, 4.044, 17.675], [1.212, 1.992, 14.748], [0.148, 1.047, 14.216], [8.526, 8.137, 14.125], [3.437, 7.831, 10.295], [5.343, 7.756, 13.287], [0.228, 5.2, 16.03], [8.293, 1.906, 17.866], [1.789, 3.541, 17.829], [3.222, 10.215, 14.493], [1.883, 4.406, 12.355], [8.736, 6.26, 16.204], [1.752, 7.592, 13.682], [3.791, 3.716, 12.98], [4.659, 4.329, 14.805], [1.079, 6.517, 14.501], [6.973, 1.988, 19.826], [1.845, 7.115, 12.172], [1.067, 8.961, 13.766]]}, "run_times": ["melt and quench of 2 cells with the learned potential PET-MAD, 64 runs (166 atoms): 2,109 to 5,119 s each on 4 vCPUs (AMD EPYC, Intel Xeon).", "r²SCAN relaxation, 128 runs (166 atoms): 110 to 1,414 s each on 16 vCPUs (AMD EPYC, Intel Xeon).", "HSE06 single point, 4 runs (166 atoms): 738 to 1,141 s each on 16 vCPUs (Intel Xeon)."]}